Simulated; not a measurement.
{"formula": "C3H4N6O4", "space_group": "Pna2_1", "property": "band gap", "method": {"name": "HSE06, without phonons or spin–orbit coupling, but for the values that name the coupling", "program": "dft", "known_error": ""}, "notes": ["HSE06's band edges were sought on its k-mesh, at points where the ground state's bands lie at or near their edges, and where its own levels pointed to a narrower gap. So a place that symmetry doesn't fix is usually taken from those bands, and is only rough.", "Coordinates of k are in the reciprocal axes of the conventional cell."], "values": {"band_gap_eV": 2.37, "gap_type": "indirect", "valence_top_at": "Γ", "conduction_bottom_at": "near k = (0.5, 0.46, 0.38)", "least_direct_gap_eV": 2.55, "least_direct_gap_at": "near k = (0.47, 0.5, 0.2)", "band_gap_with_spin_orbit_eV": 2.37}, "structure": {"cell": {"a": 12.544, "b": 9.751, "c": 5.098}, "sites": [["C", "4a", 0.1351, 0.1112, 0], ["C", "4a", 0.1438, 0.2727, 0.302], ["C", "4a", 0.2264, 0.1741, 0.3227], ["H", "4a", 0.0105, 0.327, 0.8102], ["H", "4a", 0.0662, 0.7625, 0.5039], ["H", "4a", 0.0593, 0.4407, 0.3716], ["H", "4a", 0.1761, 0.4272, 0.5524], ["O", "4a", 0.0238, 0.0853, 0.6545], ["O", "4a", 0.125, 0.5819, 0.0075], ["O", "4a", 0.1467, 0.9309, 0.7203], ["O", "4a", 0.2007, 0.7597, 0.191], ["N", "4a", -0.0026, 0.3027, 0.0022], ["N", "4a", 0.0864, 0.2301, 0.0902], ["N", "4a", 0.0997, 0.0375, 0.7787], ["N", "4a", 0.1174, 0.38, 0.4468], ["N", "4a", 0.1947, 0.6712, 0.0165], ["N", "4a", 0.2188, 0.077, 0.1368]], "relaxed_in": "r²SCAN+rVV10", "starting_structure": "a measured one from the Crystallography Open Database"}, "ground_state": {"method": "r²SCAN+rVV10", "program": "dft", "energy_above_hull_meV_per_atom": 553, "band_gap_eV": 1.67, "magnetic_order": "none"}, "notes_on_the_results": {"notes": ["Spin–orbit coupling doesn't change the gap in r²SCAN on this structure, and so is taken not to change HSE06's."]}, "run_times": {"this_property": ["HSE06 single point with band energies (68 atoms, 20 k-points, bands at 8 k-points): 2.0 min on 32 vCPUs (Intel Xeon).", "r²SCAN single point (68 atoms, 16 k-points): 39 s on 4 vCPUs (Intel Xeon).", "r²SCAN single point (68 atoms, 72 k-points): 40 s on 16 vCPUs (Intel Xeon).", "r²SCAN single point with band energies, 3 runs (68 atoms, 16 k-points): from 20 s (bands at 10 k-points) to 66 s (bands at 43 k-points) on 16 vCPUs (Intel Xeon), summing to 1.9 min.", "r²SCAN+SOC single point with band energies (68 atoms, 16 k-points, with a search for the band edges over many further k-points): 3.9 min on 16 vCPUs (Intel Xeon).", "Together these used 2.8 vCPU-hours.", "Of these, the runs added for a study of the band edges with spin–orbit coupling (methods run: r²SCAN, r²SCAN+SOC) used 1.8 vCPU-hours.", "A calculation may also rest on runs that weren't added for it."]}}